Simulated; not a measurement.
{"property": "local vibrational modes of a defect", "host": "bulk 2H-WSe₂", "formula": "WSe2", "defect": "Cl on a site of Se paired with a vacancy of Se", "symbol": "Cl_Se–v_Se", "charge": "-1", "space_group_of_the_host": "P6_3/mmc", "series": ["Local modes of Cl on a site of Se paired with another defect, in bulk 2H-WSe₂", "Local modes of Cl_Se–v_Se in bulk 2H-WSe₂, by charge", "Local modes of Cl_Se–v_Se(-1) across hosts"], "method": "Every value is calculated by DFT, and not measured, in the plane-wave PAW program VASP 6.6.1, and is in the meta-GGA r²SCAN unless it's under another method's name. The cell has 72 sites, on the measured lattice (Schutte et al., Journal of Solid State Chemistry, 1987, doi:10.1016/0022-4596(87)90057-0), with one mean-value k-point, a cutoff of 500 eV and the PAW files Cl_GW, Se_GW and W_sv_GW. Its charge has a uniform background, and its forces no correction for that. Each run began with a rough one in PBEsol, from neutral atoms, whose mismatch in charge can set off a BRMIX warning there. The form and spin that it starts from were the lowest at this charge in HSE06, in a search of many sites, shapes and spins in our DFT code, on an earlier build, in which this charge is stable for some Fermi levels. That leaves out states whose carrier spreads into the host's bands. Such a search misses a lower form in about 4% of cases. r²SCAN relaxed that start, and moved the light atom (Cl#1) by ±0.02 Å along three axes. The other force constants began as the perfect supercell's in r²SCAN, with guessed springs for new bonds. Those that a local mode needs were then calculated, by further moves along it, until at least 95% of it lay along calculated moves. That analysis is by our own code. To compare methods, the screened hybrid HSE06 and the GGAs PBEsol and RPBE were each set to relax the defect in that cell, and to move one light atom there along its stiffest axis. All keep that one lattice. Each method's own would change its values. There is no dispersion term, spin–orbit coupling, temperature or zero-point expansion of the lattice.", "lab_check": "For modes of heavier atoms, r²SCAN passed a check against 45 measured lines in semiconductors, with none in an oxide. It found no mode for one. Its harmonic values of the rest were 2.0% off on average and 9% at worst, and its changes between defects in one host were 8% off, with the right sign in 269 of the 270 that were over 3%. HSE06 was about 2% off, and PBEsol and RPBE 3 to 4% too low. Over both H and heavier atoms, 45 isotope shifts were 4.6% off. Most of the measured lines were read in abstracts, reviews and tables, and no mode in a gap of the host's bands was among them.", "known_error": "In 95 defects in oxides, nitrides and other crystals with wide gaps, a cell of about twice this size changed local modes by 0.5% on average and 2.6% at most, but for one that relaxed otherwise. A 2×2×2 k-mesh changed those of about 120 defects by 0.2% on average and 3% at most. Harder PAW files at 950 eV changed 115 defects' modes by 0.5% on average and 7% at most. Moving every atom changed three defects' by at most 0.2%. A mode near a band's edge can count as local in one cell and not in another, and one can be missed if it's weakly localised, above all in a gap, or if it lies mostly on a displaced neighbour. Under 1,000 cm⁻¹ HSE06's values, which come from its forces, are now and then rough. ", "definitions": "A local mode here lies outside the perfect crystal's phonon bands (over 1% above their top, or in a gap and 2.5% clear of them), and has at least 30% of its kinetic energy on the light atoms and their neighbours. The defect's other atoms may have modes of their own, which are given apart, and only where they were calculated and lie over 2% above the bands. The point group is that of the atoms within about 3 Å of the defect, to 0.05 Å. Modes that it makes degenerate are given as one, at their mean, since the cell's shape and its k-points can split them, and can lower the point group too. Wavenumbers are harmonic unless they're called anharmonic, and are for each element's commonest isotope. Whether a mode shows in infrared absorption or Raman scattering isn't calculated. A light atom's force constants and own wavenumbers are with every other atom held, along its three principal axes, and aren't lines of a spectrum. Its quartiles are those of the wavenumbers among which its kinetic energy along that axis is shared once all atoms move. Inside the host's bands these are rough, since they rest mostly on the perfect crystal's force constants, and are no sharp lines. A small v is a vacancy.", "structure_in_r²SCAN": {"shape": "One Cl lies on a 3-fold site of Se, with 3 W at 2.43 to 2.44 Å. A 3-fold site of Se is empty, 3.39 Å from the Cl.", "point_group": "Cs", "atoms_Å": {"Cl#1": "0.000 0.000 0.000", "W#2": "1.570 -0.869 -1.633", "W#3": "-0.192 1.717 -1.720", "W#4": "-1.610 -0.681 -1.706"}, "largest_force_left_eV/Å": 0.006}, "electrons_in_r²SCAN": {"net_spin_μB": 0, "least_gap_within_one_spin_at_the_k_point_eV": 0.65, "energies_of_other_net_spins_above_it_unrelaxed_eV": {"2 μB": 0.5}}, "top_of_the_host's_phonon_bands_in_r²SCAN": "313 cm⁻¹, from the force constants of a perfect cell of 120 sites. Those lack the long-range field of the longest longitudinal optical waves, which may lie higher, or in a gap. Without that field a gap among the optical bands can also close, and a mode in it then isn't listed.", "local_modes": "In r²SCAN none was found about Cl#1, whose motion is shared among the host's own modes, or only weakly localised.", "light_atoms_in_r²SCAN": [{"atom": "Cl#1", "neighbours_Å": {"W#2": 2.426, "W#3": 2.438, "W#4": 2.442}, "principal_axes": [{"axis": "-0.59 0.57 -0.57", "force_constant_eV/Å²": 10.2, "own_wavenumber_cm⁻¹": 282, "quartiles_cm⁻¹": [280, 300, 310]}, {"axis": "0.67 -0.04 -0.74", "force_constant_eV/Å²": 9.75, "own_wavenumber_cm⁻¹": 275, "quartiles_cm⁻¹": [270, 300, 300]}, {"axis": "0.45 0.82 0.35", "force_constant_eV/Å²": 9.52, "own_wavenumber_cm⁻¹": 272, "quartiles_cm⁻¹": [270, 290, 290]}]}], "own_wavenumber_of_Cl#1_along_its_stiffest_axis": {"by_method_cm⁻¹": {"r²SCAN": 282, "HSE06": 291, "PBEsol": 286, "RPBE": 274}, "methods'_range_as_%_of_their_mean": 5.9}, "bonds_by_method_Å": {"mean from Cl#1 to W#2, W#3 and W#4": {"r²SCAN": 2.435, "HSE06": 2.417, "PBEsol": 2.412, "RPBE": 2.445}}, "host_crystal": {"primitive_cell_Å": ["3.2820 0.0000 0.0000", "-1.6410 2.8423 0.0000", "0.0000 0.0000 12.9600"], "supercell_matrices": {"72 sites": [[-2, 2, 0], [-4, -2, 0], [1, 0, 1]]}}, "run_times": ["r²SCAN relaxation, force constants and local modes, in VASP, in the small cell (71 atoms): 2,744 s on 16 vCPUs (AMD EPYC).", "HSE06 relaxation and displacements, in VASP, in the small cell (71 atoms): 2,756 s on 32 vCPUs (Intel Xeon).", "PBEsol relaxation and displacements, in VASP, in the small cell (71 atoms): 315 s on 16 vCPUs (Intel Xeon).", "RPBE relaxation and displacements, in VASP, in the small cell (71 atoms): 1,253 s on 16 vCPUs (AMD EPYC).", "r²SCAN single point at another spin, in VASP, in the small cell (71 atoms): 169 s on 32 vCPUs (Intel Xeon)."]}